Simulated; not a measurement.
{"formula": "Ni4CuGa3", "space_group": "P4/mmm", "property": "optical response and colour of a metal", "method": {"name": "r²SCAN", "program": "dft", "known_error": "In our tests on 21 metals, its reflectance near 633 nm missed the measured one by 4 percentage points in the median, but by 19 to 28 in copper, TiN and AuAl₂, and in an earlier test by 38 in VN."}, "notes": ["The spectrum is that of independent particles, without local fields or spin–orbit coupling. The free electrons' damping isn't calculated, but taken as 0.1 eV. The transitions between bands are smeared by 0.1 eV, and their lifetimes, which would smooth peaks and dips, are left out.", "A reflectance is a flat surface's at normal incidence, and the colour is that of its mirror reflection in daylight. They and ε are means over polarisations. The film is free-standing and has that mean ε, and the sunlight is AM1.5G. The sphere is far smaller than the wavelength, and a value for a range is a mean over photon energy.", "The lowest plasmon is taken as the first energy at which ε₁ rises through zero with an ε₂ under 2, or under 5 if that zero is sharp. The strongest peak of energy loss can lie far higher. Over 8 eV ε₁ often grazes zero, so the plasmon can be many eV wide, and another zero could have counted. Its energy hasn't been tested against measurement."], "caution": "The crystal's structure or ground state is in some doubt; see the notes after the results.", "values": {"unscreened_plasma_energy_of_free_electrons_eV": 5.79, "least_unscreened_plasma_energy_over_polarisations_eV": 5.17, "polarisation_of_plasmon_and_onset": "along c", "lowest_plasmon_eV": 16.73, "interband_onset_eV": null, "reflectance_percent": {"450 nm": 49, "550 nm": 49, "633 nm": 57, "650 nm": 57}, "permittivity_at_633_nm": {"ε1": -5.1, "ε2": 13}, "interband_ε2": {"0.5 eV": 54, "0.75 eV": 21, "1 eV": 15, "1.25 eV": 16, "1.5 eV": 15, "2 eV": 12, "3 eV": 7.2, "5 eV": 12}, "plasmonic_quality_−ε1/ε2_at_633_nm": 0.38, "colour_CIELAB": {"L*": 76, "a*": 3, "b*": 3, "C*": 4}, "sunlight_absorbed_by_an_opaque_piece_percent": 38, "daylight_through_a_10_nm_film_percent": 34, "width_of_hyperbolic_range_eV": 0.0, "absorption_of_a_small_sphere_in_water_um2_per_um3": {"400 to 700 nm": 23, "700 to 1350 nm": 6.6}, "mean_interband_ε2_from_800_to_2500_nm": 20}, "structure": {"cell": {"a": 3.794, "c": 6.471}, "sites": [["Ni", "4i", 0, 0.5, 0.2524], ["Cu", "1a", 0, 0, 0], ["Ga", "1b", 0, 0, 0.5], ["Ga", "1c", 0.5, 0.5, 0], ["Ga", "1d", 0.5, 0.5, 0.5]], "relaxed_in": "r²SCAN", "starting_structure": "a calculated one from the Alexandria database"}, "ground_state": {"method": "r²SCAN", "program": "dft", "energy_above_hull_meV_per_atom": 28, "magnetic_order": "none"}, "notes_on_the_results": {"notes": ["The free electrons' plasma energy is 5.79 eV (5.2 across c and 6.9 along c). The plasmon is given for light polarised along c, where the crystal conducts best. That polarisation's ε₁ first rises through zero at 3.27 eV, but with an ε₂ of 7.5 that is too damped to count as a plasmon. The lowest zero that is sharp, or has little loss, is the plasmon at 16.73 eV.", "Up to 8 eV, the mean ε₂ of the transitions between bands has a local peak of 12 at 5.0 eV. For light polarised along c, the ε₂ of the transitions between bands is already over 1 at 0.3 eV, the lowest energy that is looked at, so no onset is given. A clear window, in which it stays under 1 just above the plasmon, is looked for only where the plasmon lies under 5 eV.", "At 633 nm, by axis, ε is −2.2 + 14i across c and −11 + 13i along c. Depending on the polarisation, it reflects 51% across c and 68% along c, a contrast of 17 points.", "Between 0.5 and 5 eV, a small sphere of it in water absorbs with its most prominent peak at 2.95 eV, where its cross-section for each volume is 37 μm² per μm³ and ε is −2.7 + 7.2i for the polarisation that absorbs most. The sphere's plasmon needs ε₁ near −3.5 and a small ε₂.", "From 2.96 eV to 3.27 eV, ε₁ is negative for one polarisation and positive for another, and that is the widest of several such stretches. But to count as hyperbolic it has to be larger in size than ε₂ in both, and no such range is 0.05 eV wide. Within that stretch it comes nearest at 3.10 eV, where ε is 1.2 + 7.3i across c and −1.1 + 7.2i along c.", "The remaining notes are on the crystal's structure and ground state.", "The crystal's relaxation moved far from the starting structure.", "The crystal's relaxation began in space group Pmma with 16 atoms in the primitive cell, and ended within 0.03 Å of the higher symmetry of space group P4/mmm."]}, "run_times": {"this_property": ["r²SCAN single point with independent-particle optics (8 atoms, 640 k-points, 320-point k-mesh for the optics, 119 bands, k·p interpolation between the k-points): 2.5 min on 4 vCPUs (Intel Xeon)."]}}